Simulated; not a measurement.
{"subject": "A step of wet etching: the Si–F bond of Si(OH)₃–F, attacked in water by HO₂⁻, keeping its O–O bond, with 3 further water molecules", "context": "The molecule can be a dissolved product of etching. The etchant is met in the SC-1 clean. Clusters and etchants are crossed systematically, so this needn't be a workable etch, and one step's rate isn't a film's etch rate.", "cluster_smiles": "O[Si:1](O)(O)[F:2]", "etchant_smiles": "[O-:3]O", "numbered_atoms": "1 is the centre, 2 leaves it, and 3 or an atom like it attacks. Protons on N, O, S and halogens are free to move, so the names are of the starting forms.", "total_charge": -1, "method": {"search": "A learned potential (OrbMol-v2), with a correction for the solvent that we fitted to DFT, searched at random for the complexes, intermediates and saddles, with protons passing directly or by way of the other molecules. It kept only paths on which the named etchant breaks the named bond, though a water may bind the centre too, and which leave the cluster's other bonds whole. So an attack by another of the molecules, on another bond or on a capping group may be faster. Most of that search ran on a quicker network that we taught to copy the potential, which then refined the lowest. All structures are closed shells, so no path by way of radicals, or of the solid's own electrons and holes, was searched.", "structures_and_vibrations": "B3LYP-D4 in PySCF, in a C-PCM continuum of water with SMD's radii (but at least 2 Å for metals), then converged the lowest candidates, followed each saddle downhill to both its ends by relaxations in short steps, and gave the vibrations, by differences of its forces. Its basis is def2-SVP on H to F, and def2-TZVP on heavier atoms without the main groups' f functions, with diffuse functions on N, chalcogens and halogens. Every structure, vibration and energy here is from DFT or beyond. ", "energies": "Final energies are single points by PySCF, in the def2-TZVPD basis with density fitting, in SMD's continuum of water at 25 °C, with SMD18's radii for Br and I and at least 2 Å for each metal. Elements past Kr have def2's scalar-relativistic core potentials, and there is no other relativity, no spin–orbit coupling and no counterpoise correction. The second continuum is C-PCM, with 1.2 times the van der Waals radii (1.32 Å for H, and at least 2.4 Å for metals) and no surface tensions. The values in a vacuum are on the same structures. There most ions with two or more negative charges don't bind their last electrons, which only the basis holds in. CCSD(T) is a composite estimate of its basis limit in a vacuum, with ωB97M-V's solvation energy added: Hartree–Fock in quadruple zeta, MP2's correlation extrapolated from triple and quadruple zeta (both by PySCF), and Psi4's DLPNO-CCSD(T) less its local MP2 in triple zeta, with its normal cut-offs, but for a tight one on pairs and looser ones on triples. The bases are jun-cc-pV(n+d)Z for H, B to F and Al to Cl, cc-pwCVnZ for the d block, and aug-cc-pwCVnZ less its highest diffuse shell for the heavier p block, with core potentials from Cu on. The d block's outer cores and the heavier p block's d shells are correlated, and other cores are frozen. On 14 small reactions of ours, the local approximation was 0.014 eV (0.6% of their mean size) from canonical CCSD(T) on average, and at most 0.04 eV (3%), and bound every complex a little too weakly.", "charges_and_bond_orders": "Charges, Wiberg's bond orders (both in intrinsic atomic orbitals) and frontier levels are ωB97M-V's in SMD. Atoms are numbered by their lines in that point's own structure, and angles are in degrees.", "free_energies": "A free energy adds to each method's energy the zero-point and thermal terms of a rigid rotor and harmonic oscillator, with Grimme's free-rotor entropy for soft modes, at 1 mol/L. Each state is the lowest arrangement that was found for it, with no symmetry number or entropy of conformers, so values are for one bond. Changes of conformer and of hydrogen bonds, the moves of protons away from an intermediate's centre or within the reactants' and products' complexes, and a metal's uptake of water are all taken to be fast.", "barriers_and_rates": "The barrier is the largest rise in free energy along the path, from the separate reactants, their complex, or any intermediate that is reached before that rise's top. B3LYP-D4, with estimated thermal terms, judges which minima off the path are so reached. But where such a minimum seemed deep enough to raise the barrier, and its way in lay within about 30 kJ/mol of that top, ωB97M-V at 25 °C settles it for all methods. Every method's barrier is along the path that is lowest by ωB97M-V, which needn't be its own lowest. Rates are Eyring's, with no tunnelling or recrossing. The continuum is that of pure water at 25 °C at every temperature, which is a rough stand-in for a hot or concentrated bath, and its own entropy is counted in the energy. Bringing molecules together costs a gas's entropy here, so a barrier from the separate reactants probably grows too fast with temperature, by roughly 15 kJ/mol in 100 K, and these rates give no reliable activation energy."}, "known_errors": "These calculations missed their check against measurements, in every method. On 31 measured rates of molecules in water, ωB97M-V's barriers are 13 kJ/mol (17%) off on average, which is over a hundredfold in rate. It orders 49 of 53 clearly different pairs of molecules' rates rightly, but its differences are about as far off as the measured ones are large. Against 19 etch rates of Si, Ge and their compounds, each taken as one site's barrier, it's 27 kJ/mol (30%) off, and orders only 16 of 21 clear pairs rightly, so it doesn't predict selectivities. Its 22 activation energies are 30 kJ/mol (51%) too low on average. No molecule tested an oxidation, fluoride's attack on Si, or any bond of Si or Ge but Si–O, and nothing tested HfO₂, ZrO₂, a low-k film or any III–V compound but AlN. In our own tests, three new searches in place of the one, with an earlier and less thorough way of following them up, moved 102 barriers by 4 kJ/mol (6%) on average, 13 of them by over 10, and by at most 26. Converging and vibrating the structures again in a triple-zeta basis on every atom moved 21 smaller cases' barriers by 1.2 kJ/mol (1.4%) on average, and by at most 4. The forces leave out the grid's response. Adding it, on a finer grid, moved 34 structures' free energies by 0.3 kJ/mol on average (0.4% of a typical barrier), and by at most 3.", "separate_reactants": {"about": "The zero of every level is the cluster alone at 1 mol/L, and the etchant together with its waters at 1 mol/L, each in the continuum. The etchant's waters are arranged as in a further search, for forms with fewer hydrogen bonds, whose softer vibrations lower the free energy. ", "cluster": {"centre": "Si2", "centre's_charge": 2.03, "centre's_neighbours": [{"atoms": "Si2–F5", "group": "F, which leaves", "length_ang": 1.612, "bond_order": 0.62, "charge": -0.59, "hydrogen_bonds_accepted": 0}, {"atoms": "Si2–O1", "group": "OH", "length_ang": 1.621, "bond_order": 0.77, "charge": -0.91, "hydrogen_bonds_accepted": 0, "angle_from_the_leaving_atom": 109}, {"atoms": "Si2–O3", "group": "OH", "length_ang": 1.624, "bond_order": 0.77, "charge": -0.92, "hydrogen_bonds_accepted": 0, "angle_from_the_leaving_atom": 107}, {"atoms": "Si2–O4", "group": "OH", "length_ang": 1.617, "bond_order": 0.77, "charge": -0.91, "hydrogen_bonds_accepted": 0, "angle_from_the_leaving_atom": 111}], "highest_filled_eV": -11.903, "lowest_empty_eV": 0.567}, "etchant_with_its_waters": {"molecules": "HO₂⁻ + 3 H₂O", "highest_filled_eV": -8.871, "imaginary_modes_counted_as_real_per_cm": ["54i"]}}, "mechanism": "associative: the centre takes a new group, and the bond breaks afterwards", "lowest_path_found": [{"point": "the reactants' complex", "molecules": "SiH₂O₃F⁻ + H₂O₂ + 3 H₂O", "free_energy_at_25_C_kJ_per_mol": {"ωB97M-V": -7.4, "PBE0-D3(BJ)": -13.1, "r²SCAN-D4": -14.9, "LC-ωPBE-D3(BJ)": -2.9, "CCSD(T)": -5.8, "ωB97M-V in C-PCM": -15.6}, "energy_without_thermal_terms_by_ωB97M-V_kJ_per_mol": -93.2, "centre": "Si2", "centre's_charge": 1.93, "centre's_neighbours": [{"atoms": "Si2–F5", "group": "F, which leaves", "length_ang": 1.631, "bond_order": 0.58, "charge": -0.61, "hydrogen_bonds_accepted": 0}, {"atoms": "Si2–O1", "group": "OH", "length_ang": 1.64, "bond_order": 0.74, "charge": -0.95, "hydrogen_bonds_accepted": 0, "angle_from_the_leaving_atom": 101}, {"atoms": "Si2–O3", "group": "OH", "length_ang": 1.65, "bond_order": 0.72, "charge": -0.95, "hydrogen_bonds_accepted": 0, "angle_from_the_leaving_atom": 105}, {"atoms": "Si2–O4", "group": "O", "length_ang": 1.585, "bond_order": 0.95, "charge": -1.09, "hydrogen_bonds_accepted": 2, "angle_from_the_leaving_atom": 112}]}, {"point": "saddle 1", "what": "Between the two ends of its descents, Si2–O7 forms.", "unstable_mode_per_cm": "45i", "that_mode_mostly_changes": ["Si2–O7"], "free_energy_at_25_C_kJ_per_mol": {"ωB97M-V": 23.6, "PBE0-D3(BJ)": 24.0, "r²SCAN-D4": 15.6, "LC-ωPBE-D3(BJ)": 31.4, "CCSD(T)": 27.2, "ωB97M-V in C-PCM": 13.3}, "energy_without_thermal_terms_by_ωB97M-V_kJ_per_mol": -63.4, "centre": "Si2", "centre's_charge": 1.94, "centre's_neighbours": [{"atoms": "Si2–F5", "group": "F, which leaves", "length_ang": 1.645, "bond_order": 0.55, "charge": -0.63, "hydrogen_bonds_accepted": 0}, {"atoms": "Si2–O1", "group": "OH", "length_ang": 1.639, "bond_order": 0.76, "charge": -0.94, "hydrogen_bonds_accepted": 0, "angle_from_the_leaving_atom": 98}, {"atoms": "Si2–O3", "group": "OH", "length_ang": 1.64, "bond_order": 0.75, "charge": -0.93, "hydrogen_bonds_accepted": 0, "angle_from_the_leaving_atom": 97}, {"atoms": "Si2–O4", "group": "OH", "length_ang": 1.642, "bond_order": 0.75, "charge": -0.93, "hydrogen_bonds_accepted": 0, "angle_from_the_leaving_atom": 97}, {"atoms": "Si2–O7", "group": "O(O)", "length_ang": 2.412, "bond_order": 0.19, "charge": -0.55, "hydrogen_bonds_accepted": 2, "angle_from_the_leaving_atom": 178}]}, {"point": "intermediate 1", "what": "an adduct", "molecules": "SiH₄O₅F⁻ + 3 H₂O", "free_energy_at_25_C_kJ_per_mol": {"ωB97M-V": -8.2, "PBE0-D3(BJ)": -3.3, "r²SCAN-D4": -10.4, "LC-ωPBE-D3(BJ)": -1.5, "CCSD(T)": -6.0, "ωB97M-V in C-PCM": -14.4}, "energy_without_thermal_terms_by_ωB97M-V_kJ_per_mol": -97.2, "centre": "Si2", "centre's_charge": 1.91, "centre's_neighbours": [{"atoms": "Si2–F5", "group": "F, which leaves", "length_ang": 1.709, "bond_order": 0.49, "charge": -0.66, "hydrogen_bonds_accepted": 0}, {"atoms": "Si2–O1", "group": "OH", "length_ang": 1.689, "bond_order": 0.66, "charge": -0.89, "hydrogen_bonds_accepted": 1, "angle_from_the_leaving_atom": 92}, {"atoms": "Si2–O3", "group": "OH", "length_ang": 1.675, "bond_order": 0.7, "charge": -0.93, "hydrogen_bonds_accepted": 0, "angle_from_the_leaving_atom": 90}, {"atoms": "Si2–O4", "group": "OH", "length_ang": 1.68, "bond_order": 0.69, "charge": -0.92, "hydrogen_bonds_accepted": 0, "angle_from_the_leaving_atom": 89}, {"atoms": "Si2–O6", "group": "O(O)", "length_ang": 1.82, "bond_order": 0.49, "charge": -0.56, "hydrogen_bonds_accepted": 1, "angle_from_the_leaving_atom": 175}]}, {"point": "saddle 2", "what": "Between the two ends of its descents, Si2–F5 breaks.", "unstable_mode_per_cm": "190i", "that_mode_mostly_changes": ["Si2–F5"], "free_energy_at_25_C_kJ_per_mol": {"ωB97M-V": 19.9, "PBE0-D3(BJ)": 26.2, "r²SCAN-D4": 18.3, "LC-ωPBE-D3(BJ)": 27.2, "CCSD(T)": 26.4, "ωB97M-V in C-PCM": 12.9}, "energy_without_thermal_terms_by_ωB97M-V_kJ_per_mol": -60.9, "centre": "Si2", "centre's_charge": 1.9, "centre's_neighbours": [{"atoms": "Si2–F5", "group": "F, which leaves", "length_ang": 2.26, "bond_order": 0.2, "charge": -0.67, "hydrogen_bonds_accepted": 2}, {"atoms": "Si2–O1", "group": "OH", "length_ang": 1.649, "bond_order": 0.72, "charge": -0.9, "hydrogen_bonds_accepted": 1, "angle_from_the_leaving_atom": 84}, {"atoms": "Si2–O3", "group": "OH", "length_ang": 1.637, "bond_order": 0.76, "charge": -0.93, "hydrogen_bonds_accepted": 0, "angle_from_the_leaving_atom": 85}, {"atoms": "Si2–O4", "group": "OH", "length_ang": 1.649, "bond_order": 0.74, "charge": -0.92, "hydrogen_bonds_accepted": 0, "angle_from_the_leaving_atom": 79}, {"atoms": "Si2–O7", "group": "O(O)", "length_ang": 1.716, "bond_order": 0.59, "charge": -0.59, "hydrogen_bonds_accepted": 0, "angle_from_the_leaving_atom": 177}]}, {"point": "the products' complex", "molecules": "SiH₄O₅ + F⁻ + 3 H₂O", "free_energy_at_25_C_kJ_per_mol": {"ωB97M-V": -3.6, "PBE0-D3(BJ)": -7.0, "r²SCAN-D4": -11.6, "LC-ωPBE-D3(BJ)": -0.3, "CCSD(T)": 2.6, "ωB97M-V in C-PCM": -14.3}, "energy_without_thermal_terms_by_ωB97M-V_kJ_per_mol": -85.2, "centre": "Si2", "centre's_charge": 1.93, "centre's_neighbours": [{"atoms": "Si2–F5", "group": "F, which leaves", "length_ang": 3.464, "bond_order": 0, "charge": -0.69, "hydrogen_bonds_accepted": 3}, {"atoms": "Si2–O1", "group": "OH", "length_ang": 1.626, "bond_order": 0.78, "charge": -0.93, "hydrogen_bonds_accepted": 0}, {"atoms": "Si2–O3", "group": "OH", "length_ang": 1.625, "bond_order": 0.77, "charge": -0.94, "hydrogen_bonds_accepted": 0}, {"atoms": "Si2–O4", "group": "OH", "length_ang": 1.623, "bond_order": 0.79, "charge": -0.96, "hydrogen_bonds_accepted": 0}, {"atoms": "Si2–O6", "group": "O(O)", "length_ang": 1.69, "bond_order": 0.63, "charge": -0.58, "hydrogen_bonds_accepted": 0}]}], "barrier": {"at_25_C_kJ_per_mol": {"ωB97M-V": 31.0, "PBE0-D3(BJ)": 39.3, "r²SCAN-D4": 33.2, "LC-ωPBE-D3(BJ)": 34.3, "CCSD(T)": 33.0, "ωB97M-V in C-PCM": 28.9}, "range_over_the_methods_kJ_per_mol": 10.4, "that_range_as_percent_of_ωB97M-V's_barrier": 34, "by_ωB97M-V_it_runs": "from the reactants' complex to saddle 1", "its_parts_by_ωB97M-V_kJ_per_mol": {"energy_in_a_vacuum": 20.8, "the_continuum": 9.0, "zero_point_energy": -1.3, "thermal_enthalpy": -1.8, "minus_T_times_entropy": 4.3}, "the_same_rise_by_the_structures'_B3LYP-D4_kJ_per_mol": 40.3}, "rates": [{"celsius": 25, "barrier_by_ωB97M-V_kJ_per_mol": 31.0, "log10_of_the_rate_per_second_with_1_mol_per_L_of_etchant": {"ωB97M-V": 7.4, "PBE0-D3(BJ)": 5.9, "r²SCAN-D4": 7.0, "LC-ωPBE-D3(BJ)": 6.8, "CCSD(T)": 7.0, "ωB97M-V in C-PCM": 7.7}, "log10_of_the_dilute_rate_constant_from_the_separate_reactants_by_ωB97M-V_L_per_mol_s": 8.7}, {"celsius": 80, "barrier_by_ωB97M-V_kJ_per_mol": 36.4, "log10_of_the_rate_per_second_with_1_mol_per_L_of_etchant": {"ωB97M-V": 7.5, "PBE0-D3(BJ)": 7.1, "r²SCAN-D4": 8.0, "LC-ωPBE-D3(BJ)": 6.3, "CCSD(T)": 6.9, "ωB97M-V in C-PCM": 8.5}}], "net_reaction": {"about": "That bond's reaction with the neutral reagent, between separate molecules in the continuum with no explicit water, each at 1 mol/L but for water, which is pure. Against eight measured equilibria, ωB97M-V's net reactions are 28 kJ/mol (109%) too favourable for the four in which HF replaces a borate's OH, and 6 (47%) off on average for the rest. Against the NBS tables (Wagman et al., J. Phys. Chem. Ref. Data 11, Suppl. 2, 1982), ωB97M-V in SMD hydrates a lone HF 14 kJ/mol (43%) too weakly, and a water 4 kJ/mol (16%) too strongly, which by itself makes the side with HF too high.", "smiles": "OO + O[Si](O)(O)F >> F + OO[Si](O)(O)O", "free_energy_at_25_C_kJ_per_mol": {"ωB97M-V": 57.9, "PBE0-D3(BJ)": 58.0, "r²SCAN-D4": 58.0, "LC-ωPBE-D3(BJ)": 59.2, "CCSD(T)": 57.8, "ωB97M-V in C-PCM": 54.6}, "energy_without_thermal_terms_by_ωB97M-V_kJ_per_mol": 54.8}, "starts_in_the_search": 10283, "series": ["Si–F, with OH or F on the centre, in which what changes is the number of F groups on the centre", "Si–F, with OH or OSiH₃ on the centre, in which what changes is the number of OSiH₃ groups on the centre", "Si(OH)₃–F with each etchant"], "structures_ang": {"the separate cluster": ["O -1.087 -1.129 0.441", "Si -0.142 0.113 -0.001", "O 1.451 -0.195 -0.054", "O -0.678 0.520 -1.471", "F -0.366 1.325 1.038", "H -0.945 -1.585 1.284", "H 1.980 -0.239 0.757", "H -0.212 1.190 -1.994"], "the reactants' complex": ["O -2.631 -0.326 -0.418", "Si -1.432 0.076 -1.461", "O -1.114 1.691 -1.336", "O -0.115 -0.802 -1.393", "F -2.193 -0.082 -2.895", "O 2.025 0.584 -1.871", "O 1.660 1.792 -1.163", "O -1.738 -0.839 2.114", "O 0.720 -1.339 1.024", "O 2.195 0.931 1.313", "H -2.367 -0.505 0.520", "H -0.151 1.891 -1.276", "H 1.203 -0.005 -1.728", "H 1.878 1.559 -0.213", "H -0.825 -1.118 1.853", "H -2.145 -1.630 2.498", "H 1.149 -2.207 1.065", "H 0.417 -1.209 0.066", "H 1.687 0.080 1.290", "H 1.776 1.459 2.011"], "saddle 1": ["O 1.472 -0.366 1.871", "Si 1.747 -0.911 0.349", "O 2.603 0.025 -0.692", "O 0.715 -2.008 -0.303", "F 2.953 -1.971 0.708", "O -0.493 1.224 1.157", "O -0.020 0.667 -0.105", "O -2.868 -0.161 1.377", "O 1.337 2.415 -1.430", "O -1.791 -0.947 -1.036", "H 0.737 0.294 1.908", "H 2.218 0.868 -1.017", "H -0.166 -1.719 -0.617", "H -2.827 -0.883 2.023", "H -2.710 -0.588 0.505", "H -1.352 0.751 1.310", "H 1.026 2.435 -2.347", "H 0.667 1.846 -0.931", "H -2.073 -0.788 -1.949", "H -1.177 -0.182 -0.781"], "intermediate 1": ["O -1.674 0.033 -0.299", "Si -1.122 1.560 0.165", "O -1.408 2.034 1.746", "O -0.316 2.514 -0.957", "F -2.590 2.292 -0.311", "O 0.509 0.864 0.573", "O 0.538 0.097 1.801", "O 2.158 -0.157 -1.318", "O -0.101 -1.809 -1.589", "O 0.330 -2.504 1.031", "H -2.594 0.035 -0.601", "H -0.772 1.640 2.363", "H 0.648 2.423 -0.946", "H 0.444 -0.847 1.496", "H 2.903 -0.601 -0.886", "H 1.620 0.227 -0.577", "H 0.750 -1.323 -1.661", "H -0.715 -1.132 -1.214", "H 0.207 -2.398 0.054", "H 1.187 -2.946 1.131"], "saddle 2": ["O 0.998 -0.120 0.270", "Si -0.194 -0.259 -0.861", "O -1.487 -1.198 -0.509", "O -0.344 0.967 -1.955", "F -1.241 1.305 0.389", "O 1.754 -1.004 -2.469", "O 0.516 -1.456 -1.865", "O 3.272 -1.524 -0.256", "O 0.595 1.954 2.069", "O -3.353 0.053 1.156", "H 2.504 -1.049 0.144", "H -2.200 -0.846 0.067", "H -0.755 1.747 -1.551", "H -0.244 1.850 1.547", "H 2.425 -1.287 -1.794", "H 3.209 -2.432 0.076", "H 0.945 0.580 0.960", "H 0.380 1.647 2.963", "H -4.137 0.355 0.673", "H -2.643 0.716 0.946"], "the products' complex": ["O 1.551 -1.990 0.979", "Si 0.852 -0.534 0.799", "O 1.296 0.393 2.058", "O 1.215 0.083 -0.658", "F 0.007 2.287 -1.026", "O -0.826 -0.632 0.975", "O -1.446 -1.307 -0.155", "O 0.117 -3.620 -0.672", "O -2.067 0.842 -1.548", "O 0.576 2.914 1.433", "H 1.184 -2.705 0.400", "H 1.093 1.363 1.941", "H 0.780 0.967 -0.879", "H -1.721 -0.521 -0.727", "H -0.562 -2.914 -0.706", "H 0.467 -3.675 -1.574", "H -2.859 1.267 -1.188", "H -1.311 1.469 -1.349", "H 0.344 2.768 0.471", "H 1.311 3.545 1.425"]}, "run_times": ["search by a learned potential (OrbMol-v2) plus a model of solvation, 2 runs (12 to 20 atoms): 329 to 1,244 s each on 16 vCPUs (AMD EPYC).", "convergence of saddles, with the descents to their ends, by B3LYP-D4 in C-PCM water, in PySCF, 2 runs (20 atoms): 513 to 526 s each on 8 vCPUs (AMD EPYC).", "relaxation of the lowest candidates by B3LYP-D4 in C-PCM water, in PySCF, 3 runs (20 atoms): 188 to 387 s each on 8 vCPUs (AMD EPYC).", "vibrations by B3LYP-D4 in C-PCM water, in PySCF, 5 runs (20 atoms): 314 to 499 s each on 16 vCPUs (AMD EPYC, Intel Xeon).", "search by a learned potential (OrbMol-v2) plus a model of solvation, 4 runs (2 to 10 atoms): 11 to 228 s each on 4 vCPUs (AMD EPYC).", "relaxation of the lowest candidates by B3LYP-D4 in C-PCM water, in PySCF, 5 runs (2 to 12 atoms): 12 to 139 s each on 4 vCPUs (AMD EPYC).", "vibrations by B3LYP-D4 in C-PCM water, in PySCF, 5 runs (2 to 12 atoms): 7 to 170 s each on 4 vCPUs (AMD EPYC).", "def2-TZVPD single points in PySCF, in four functionals in SMD water, and in ωB97M-V also in C-PCM and a vacuum, 10 runs (2 to 20 atoms): 11 to 718 s each on 4 vCPUs (AMD EPYC, Intel Xeon)."]}